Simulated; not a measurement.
{"material": "amorphous SiO₂/largely crystalline HfO₂ with an oxide layer of 75% Ge and 25% Ti", "family": "dipole layers between amorphous silica and largely crystalline hafnia", "design": {"dopant": "Ge", "codopant": "Ti", "share": 25}, "added_cations_1e14_per_cm2": {"Ge": 5.44, "Ti": 1.81}, "method": "Learned potentials made this structure. NEP89 quenched the two films, and PET-MAD relaxed them, and then, with every mass set to 25 u, melted the middle of the stack at 5000 K, held it at 3200 K for 4.5 ps, cooled it to 1400 K in 9 ps and then to 100 K, and relaxed it. r²SCAN at 500 eV (PAW, Γ point, dipole correction) then relaxed it for up to 12 steps, towards 0.12 eV/Å. Atoms tagged 0 stayed where the potentials put them, and those tagged 2 moved as one body. The undoped stacks' and crystalline oxides' values were calculated beforehand in the DFT code, with the same PAW files. A threshold shift is the vacuum step of a blank, which is the same stack with a layer of HfO₂, less this stack's.", "check_against_measurements": "This method missed its check: for six elements, differences between mean shifts were 0.32 V off, where 0.25 was allowed and predicting no change gives 0.44. That supports a large change's direction, and not its size. The other quantities are unchecked. No measured shift was compared for Ge. Measured with Ti alone, in other stacks: about +0.25 V for 1 nm of its oxide (Maeng et al., Applied Physics Letters 96, 082905, 2010).", "limits": "There is no silicon channel, gate metal or fixed charge, and the layer was put at the interface by hand. The potentials have no explicit long-range electrostatics. PET-MAD's energies favour large dipoles more than r²SCAN's do, so it probably exaggerates differences between layers. The slab's free faces can set its gap. The melt's height is fixed by an assumed volume for each oxide, which the added thickness mostly repeats.", "note": "This is one small glass. Its step scatters from glass to glass by 0.6 to 1.2 V, depending on the layer, so only the mean of many is a prediction. A state's shares are as the DFT code divides it among the atoms, and another division would give other shares.", "zero_of_the_shifts": "The blank only adds HfO₂ to HfO₂, which should shift nothing, yet its vacuum step lies 0.26 ± 0.05 V from that of the stack with no layer, for an unknown cause. So the zero of these shifts is unsure by about that much, and those from the blank were mostly more negative than the measured ones. This layer's mean shift is negative from the blank and positive from the stack with no layer, so the calculation doesn't show which way it moves a threshold.", "threshold_shift_of_all_cells_V": {"mean": -0.03, "standard_error": 0.064, "cells": 124, "mean_from_the_stack_with_no_layer": 0.237}, "r2SCAN": {"vacuum_step_hafnia_less_silica_eV": -1.469, "slab_gap_eV": 3.995, "highest_filled_state_shares": {"O": 0.95, "Si": 0.0, "Hf": 0.05, "Ti": 0.0, "Ge": 0.0}, "lowest_empty_state_shares": {"O": 0.34, "Si": 0.01, "Hf": 0.1, "Ti": 0.45, "Ge": 0.11}, "threshold_shift_V": -0.191, "largest_force_left_eV_per_angstrom": 0.096, "dopants": {"Ge": {"effective_coordination_number": 4.17, "oxygen_bond_angstrom": 1.78, "share_of_its_oxygens_on_Si": 0.24, "share_of_its_oxygens_on_Hf": 0.64}, "Ti": {"effective_coordination_number": 3.93, "oxygen_bond_angstrom": 1.818, "share_of_its_oxygens_on_Si": 0.12, "share_of_its_oxygens_on_Hf": 0.38}}, "Si_O_Si_bridges": 44, "oxygens_on_one_Si": 8, "O_O_bonds": 0}, "structure_from_the_learned_potentials": {"cell_angstrom": [10.5, 10.5, 29.0], "elements": "O O O O O O Si O O O O Si O Si O O O O O O Si Si O O O Si O O Si Si O O Si O O O Si Si O O O Si O Si O Si O O O O O Si Si Si O O Si Si O Si O Si O Si O O O Si O O O Si O Hf Hf O O Hf O Hf Hf O O Hf O O Hf O O O O O Hf Hf Hf O O O O O O Hf O Hf O O O Hf O Hf O Hf Hf Hf O O Hf O O O O O O Hf O O O O O O O O Hf O O O Hf Hf O O Hf Hf O O O Ti O Ge Ge Ge O Ge O O O O O O O Ge O O O O O O Ti Ge", "tags": "011100101001001010101011100101000010110010110100011001110010010011011101122211221122222221111111222122221222111221111121211112221121122121222111111111111111111111111111", "positions_angstrom": [[5.513, 0.102, 5.487], [9.922, 0.796, 9.965], [10.184, 6.625, 12.146], [5.915, 7.055, 10.34], [1.048, 9.253, 6.251], [4.401, 6.578, 8.375], [4.293, 3.885, 9.623], [0.268, 1.223, 5.446], [5.576, 1.195, 12.396], [9.171, 1.807, 7.432], [7.974, 6.078, 5.318], [5.873, 2.791, 12.205], [6.774, 4.021, 6.296], [9.333, 6.546, 8.06], [7.859, 10.452, 12.285], [2.059, 8.61, 8.564], [9.748, 8.844, 10.718], [5.366, 3.629, 8.378], [9.227, 6.549, 9.658], [2.837, 3.448, 8.938], [4.984, 7.784, 9.275], [8.251, 4.642, 6.096], [3.778, 5.227, 10.478], [7.837, 7.364, 11.857], [5.381, 3.774, 13.438], [6.03, 10.327, 8.501], [4.247, 4.987, 6.333], [6.366, 0.098, 10.075], [10.263, 1.562, 8.584], [2.416, 8.741, 10.118], [8.074, 7.434, 7.505], [4.642, 2.486, 6.079], [9.298, 1.867, 5.812], [9.106, 3.44, 5.374], [8.512, 3.018, 15.101], [2.879, 0.58, 5.986], [6.358, 10.432, 11.717], [2.313, 5.817, 10.933], [4.71, 0.629, 7.96], [7.489, 8.835, 5.391], [10.037, 3.81, 12.732], [4.408, 0.924, 6.37], [2.153, 7.405, 10.991], [1.118, 3.755, 12.515], [7.22, 0.104, 7.448], [5.176, 5.309, 13.962], [5.75, 8.758, 8.264], [9.016, 5.047, 7.486], [2.831, 7.26, 6.43], [1.454, 2.942, 11.145], [1.623, 9.982, 10.757], [1.318, 0.357, 6.366], [1.547, 7.996, 7.157], [1.412, 3.65, 9.674], [1.897, 5.179, 12.358], [1.245, 5.255, 9.839], [7.268, 7.373, 6.071], [4.265, 6.544, 6.753], [5.756, 8.982, 12.186], [5.257, 3.793, 6.765], [1.049, 0.831, 7.903], [6.228, 7.459, 11.862], [5.643, 7.14, 6.111], [7.098, 10.354, 5.836], [5.094, 3.13, 10.828], [4.023, 8.821, 10.088], [0.276, 7.023, 7.439], [0.031, 10.229, 11.038], [5.445, 6.413, 12.82], [0.167, 3.09, 8.889], [8.124, 0.929, 5.174], [9.254, 7.35, 11.043], [5.682, 1.846, 19.799], [0.461, 1.906, 23.395], [0.461, 7.16, 23.394], [5.714, 3.059, 23.817], [5.832, 7.168, 20.02], [5.786, 8.847, 18.603], [9.215, 8.31, 23.818], [9.212, 9.746, 22.29], [9.274, 1.641, 16.351], [4.247, 7.625, 17.841], [2.206, 8.308, 23.82], [7.461, 7.162, 23.399], [7.46, 0.656, 21.809], [3.96, 0.656, 21.807], [2.211, 4.495, 22.297], [5.712, 8.31, 23.826], [9.212, 5.868, 23.767], [5.424, 4.555, 20.263], [9.172, 9.996, 20.151], [9.135, 2.087, 20.101], [2.48, 8.81, 18.204], [5.754, 3.501, 18.662], [9.084, 8.805, 18.249], [1.864, 1.335, 17.969], [7.464, 3.382, 22.002], [3.961, 5.908, 21.812], [0.464, 5.899, 21.814], [8.627, 0.281, 15.081], [0.463, 3.373, 22.005], [3.96, 7.158, 23.398], [5.708, 0.618, 23.764], [2.21, 9.743, 22.288], [10.294, 3.009, 17.96], [0.461, 8.623, 21.995], [2.214, 5.866, 23.768], [5.713, 4.499, 22.293], [5.976, 9.856, 20.252], [3.842, 6.053, 16.441], [9.113, 8.387, 13.981], [5.711, 9.747, 22.294], [9.215, 4.497, 22.296], [4.083, 6.132, 19.743], [2.444, 4.34, 16.54], [2.198, 9.666, 16.378], [0.551, 6.488, 19.791], [2.117, 7.152, 16.636], [2.209, 3.055, 23.825], [3.564, 5.097, 14.462], [3.962, 3.381, 22.008], [9.087, 7.253, 19.88], [4.11, 10.148, 18.395], [3.603, 1.166, 19.682], [2.243, 4.873, 19.961], [9.21, 0.616, 23.762], [3.962, 8.63, 22.009], [0.46, 0.649, 21.81], [2.495, 7.357, 19.781], [3.815, 2.829, 18.477], [7.46, 5.909, 21.814], [8.042, 5.417, 13.799], [1.818, 3.551, 18.455], [9.212, 3.058, 23.822], [5.709, 5.868, 23.766], [7.539, 4.855, 18.848], [7.462, 1.912, 23.391], [0.348, 0.866, 19.618], [7.46, 8.63, 22.008], [2.21, 0.613, 23.761], [3.96, 1.908, 23.393], [7.483, 0.83, 19.693], [0.517, 5.539, 17.989], [7.358, 7.576, 18.191], [9.681, 4.705, 20.166], [2.105, 0.908, 16.207], [1.809, 3.004, 13.75], [2.851, 3.508, 15.01], [8.486, 3.732, 13.535], [0.438, 6.599, 16.542], [0.173, 5.903, 14.96], [8.948, 3.56, 19.033], [4.596, 5.136, 17.987], [10.406, 0.112, 12.619], [7.636, 2.496, 18.112], [0.568, 1.575, 15.598], [0.535, 8.322, 18.723], [1.833, 2.274, 20.112], [5.585, 5.925, 15.402], [7.496, 6.467, 19.704], [2.082, 10.127, 20.008], [7.484, 3.03, 12.251], [3.509, 1.988, 15.53], [7.286, 10.108, 18.049], [9.637, 7.73, 16.645], [9.842, 0.262, 17.853], [9.431, 6.632, 13.797], [8.997, 10.077, 13.561]]}, "structure_after_r2SCAN": {"cell_angstrom": [10.5, 10.5, 29.0], "elements": "O O O O O O Si O O O O Si O Si O O O O O O Si Si O O O Si O O Si Si O O Si O O O Si Si O O O Si O Si O Si O O O O O Si Si Si O O Si Si O Si O Si O Si O O O Si O O O Si O Hf Hf O O Hf O Hf Hf O O Hf O O Hf O O O O O Hf Hf Hf O O O O O O Hf O Hf O O O Hf O Hf O Hf Hf Hf O O Hf O O O O O O Hf O O O O O O O O Hf O O O Hf Hf O O Hf Hf O O O Ti O Ge Ge Ge O Ge O O O O O O O Ge O O O O O O Ti Ge", "tags": "011100101001001010101011100101000010110010110100011001110010010011011101122211221122222221111111222122221222111221111121211112221121122121222111111111111111111111111111", "positions_angstrom": [[5.513, 0.102, 5.487], [9.932, 0.782, 9.963], [10.229, 6.596, 12.129], [5.958, 7.057, 10.32], [1.048, 9.253, 6.251], [4.401, 6.578, 8.375], [4.303, 3.88, 9.625], [0.268, 1.223, 5.446], [5.659, 1.216, 12.375], [9.171, 1.807, 7.432], [7.974, 6.078, 5.318], [5.988, 2.803, 12.172], [6.774, 4.021, 6.296], [9.333, 6.546, 8.06], [7.915, 10.428, 12.287], [2.059, 8.61, 8.564], [9.833, 8.823, 10.703], [5.366, 3.629, 8.378], [9.238, 6.542, 9.656], [2.837, 3.448, 8.938], [5.002, 7.776, 9.272], [8.251, 4.642, 6.096], [3.798, 5.232, 10.465], [7.886, 7.396, 11.837], [5.552, 3.78, 13.429], [6.03, 10.327, 8.501], [4.247, 4.987, 6.333], [6.408, 0.105, 10.064], [10.263, 1.562, 8.584], [2.439, 8.744, 10.113], [8.074, 7.434, 7.505], [4.642, 2.486, 6.079], [9.298, 1.867, 5.812], [9.106, 3.44, 5.374], [8.637, 2.992, 15.094], [2.879, 0.58, 5.986], [6.419, 10.439, 11.704], [2.338, 5.82, 10.936], [4.71, 0.629, 7.96], [7.489, 8.835, 5.391], [10.149, 3.801, 12.771], [4.408, 0.924, 6.37], [2.172, 7.407, 10.984], [1.222, 3.75, 12.532], [7.22, 0.104, 7.448], [5.323, 5.313, 13.932], [5.75, 8.758, 8.264], [9.016, 5.047, 7.486], [2.831, 7.26, 6.43], [1.518, 2.937, 11.156], [1.676, 10.004, 10.749], [1.318, 0.357, 6.366], [1.547, 7.996, 7.157], [1.421, 3.643, 9.69], [1.973, 5.186, 12.376], [1.25, 5.244, 9.871], [7.268, 7.373, 6.071], [4.265, 6.544, 6.753], [5.797, 8.996, 12.164], [5.257, 3.793, 6.765], [1.049, 0.831, 7.903], [6.282, 7.479, 11.834], [5.643, 7.14, 6.111], [7.098, 10.354, 5.836], [5.161, 3.171, 10.83], [4.044, 8.809, 10.09], [0.276, 7.023, 7.439], [0.08, 10.227, 11.025], [5.516, 6.428, 12.792], [0.17, 3.082, 8.915], [8.124, 0.929, 5.174], [9.304, 7.344, 11.039], [5.907, 1.795, 19.757], [0.69, 1.86, 23.367], [0.691, 7.114, 23.365], [5.944, 3.013, 23.788], [6.051, 7.118, 20.006], [6.004, 8.807, 18.576], [9.445, 8.264, 23.79], [9.442, 9.699, 22.261], [9.428, 1.612, 16.346], [4.456, 7.571, 17.83], [2.436, 8.262, 23.791], [7.69, 7.116, 23.37], [7.69, 0.61, 21.78], [4.19, 0.61, 21.778], [2.441, 4.448, 22.268], [5.941, 8.264, 23.798], [9.441, 5.822, 23.739], [5.629, 4.499, 20.233], [9.395, 9.948, 20.124], [9.353, 2.046, 20.074], [2.69, 8.763, 18.174], [5.964, 3.456, 18.634], [9.301, 8.758, 18.221], [2.058, 1.3, 17.931], [7.694, 3.336, 21.974], [4.191, 5.861, 21.783], [0.694, 5.853, 21.786], [8.741, 0.258, 15.082], [0.692, 3.327, 21.976], [4.19, 7.112, 23.37], [5.938, 0.572, 23.735], [2.44, 9.697, 22.26], [10.502, 2.982, 17.912], [0.691, 8.577, 21.967], [2.444, 5.82, 23.74], [5.942, 4.453, 22.264], [6.211, 9.804, 20.224], [4.04, 6.02, 16.431], [9.191, 8.362, 13.97], [5.94, 9.701, 22.266], [9.445, 4.451, 22.267], [4.302, 6.086, 19.716], [2.644, 4.309, 16.53], [2.398, 9.628, 16.367], [0.773, 6.45, 19.772], [2.317, 7.115, 16.6], [2.439, 3.009, 23.796], [3.726, 5.073, 14.446], [4.191, 3.335, 21.979], [9.31, 7.205, 19.871], [4.325, 10.098, 18.381], [3.828, 1.12, 19.653], [2.466, 4.831, 19.933], [9.44, 0.57, 23.734], [4.192, 8.584, 21.981], [0.69, 0.603, 21.782], [2.718, 7.317, 19.766], [4.021, 2.78, 18.461], [7.69, 5.862, 21.786], [8.146, 5.398, 13.781], [2.026, 3.508, 18.438], [9.441, 3.012, 23.793], [5.939, 5.822, 23.738], [7.751, 4.801, 18.86], [7.691, 1.866, 23.363], [0.571, 0.809, 19.593], [7.69, 8.584, 21.979], [2.44, 0.567, 23.732], [4.19, 1.862, 23.364], [7.71, 0.781, 19.657], [0.721, 5.513, 17.963], [7.583, 7.522, 18.18], [9.932, 4.65, 20.134], [2.275, 0.869, 16.171], [1.965, 2.99, 13.732], [3.01, 3.491, 14.987], [8.586, 3.708, 13.531], [0.646, 6.546, 16.503], [0.324, 5.855, 14.929], [9.172, 3.519, 19.007], [4.821, 5.084, 17.949], [10.461, 0.094, 12.607], [7.861, 2.452, 18.069], [0.719, 1.524, 15.581], [0.748, 8.29, 18.713], [2.041, 2.226, 20.08], [5.761, 5.937, 15.358], [7.717, 6.424, 19.695], [2.302, 10.087, 19.98], [7.606, 3.021, 12.216], [3.675, 1.975, 15.5], [7.494, 10.062, 18.015], [9.866, 7.701, 16.617], [10.027, 0.227, 17.835], [9.546, 6.606, 13.81], [9.066, 10.051, 13.554]]}, "run_times": ["melt and quench of 2 cells with the learned potential PET-MAD, 64 runs (168 atoms): 2,478 to 6,967 s each on 4 vCPUs (AMD EPYC, Intel Xeon).", "r²SCAN relaxation, 127 runs (168 atoms): 91 to 1,007 s each on 16 vCPUs (AMD EPYC, Intel Xeon).", "HSE06 single point, 4 runs (168 atoms): 656 to 1,028 s each on 16 vCPUs (AMD EPYC, Intel Xeon)."]}